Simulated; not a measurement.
{"formula": "Ca2Rh2Cu", "space_group": "Immm", "property": "magnetic moments under pressure", "method": {"name": "r²SCAN, from cells of slightly less and more volume with the shape and atoms relaxed, at 0 K", "program": "dft", "known_error": "In our tests of r²SCAN on three strongly magnetic metals, the net moment's fall with pressure was within 12% of the measured one in two of them, but three times too small in YFe₂, and in 29 crystals whose d ln m/d ln V was 1 or more, another meta-GGA found no magnetic order in half, and typically differed by a factor of two in the rest."}, "caution": "The crystal's structure or ground state is in some doubt; see the notes after the results.", "values": {"log_moment_slope_with_log_volume": 2.9, "hydrostatic_bulk_modulus_GPa": 79.4}, "structure": {"cell": {"a": 4.325, "b": 5.201, "c": 8.805}, "sites": [["Ca", "4i", 0, 0, 0.3032], ["Rh", "4g", 0, 0.2558, 0], ["Cu", "2b", 0, 0.5, 0.5]], "relaxed_in": "r²SCAN", "starting_structure": "a calculated one from the Alexandria database"}, "ground_state": {"method": "r²SCAN", "program": "dft", "energy_above_hull_meV_per_atom": 32, "magnetic_order": "antiferromagnetic"}, "notes_on_the_results": {"notes": ["With 2% less and more volume (steps of 0.02 in ln V), and the shape and atoms relaxed, in the same magnetic order, the pressure changes by +1.65 and −1.52 GPa, which is a bulk modulus of 79.4 GPa. Each 1% of volume changes a by 0.38%, b by 0.11% and c by 0.51%.", "The integral of the spin density's size, which is 0.22 μB per atom, changes by −5.92% when squeezed and by +5.70% when stretched, so d ln m/d ln V is 2.90.", "The remaining notes are on the crystal's structure and ground state.", "DFT often gives a metal weak moments that the real one lacks, so this one's may not be real.", "The ground state leaves out spin–orbit coupling, which is strong on Rh, and can change or remove the moments, and with them the order and any gap."]}, "run_times": {"this_property": ["r²SCAN relaxation in a fixed cell, 7 runs (10 atoms, 450 k-points, spin-polarised): from 27 s (3 steps) to 1.8 min (4 steps) on 16 vCPUs, summing to 6.2 min."]}}